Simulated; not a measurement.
{"formula": "CaV2(PO4)2", "space_group": "C2/c", "property": "electric field gradients and quadrupole couplings", "method": {"name": "r²SCAN+U (U = 1 eV on V)", "program": "dft", "known_error": "In our tests on 74 crystals, none a known magnet or with a U, 83 quadrupole couplings lay typically 10% from the measured ones, but small ones can be far off, and in four salts with nearly degenerate d orbitals Fe's Mössbauer splittings were mostly 1.6 to 3 times too large."}, "notes": ["The gradients are for atoms at rest. Vzz is the tensor's principal value of largest size. A coupling is the size of eQVzz/h, for the isotope's tabulated quadrupole moment Q (Stone, IAEA, INDC(NDS)-0833, 2021). A site's number counts its element's sites in the structure's order.", "The gradients are those of the magnetic state, whose order, uneven filling of the orbitals or slight distortion can give a site a gradient or an asymmetry that the structure's symmetry forbids. Where it makes a site's atoms differ, the largest is given. An NQR line leaves out the hyperfine field of that order, which would split it.", "The remaining notes are on the crystal's structure and ground state.", "In our tests on oxides, the gap in r²SCAN with a U missed measured ones by 0.5 eV on average, and was about as often too wide as too narrow.", "r²SCAN+U can choose the wrong magnetic order, or give one to a crystal that really has none."], "caution": "Some of these results are doubtful; see the notes after them.", "values": {"sites": {"Ca": {"Vzz_1e21_V_per_m2": 1.89, "asymmetry": 0.74, "isotope": "43Ca", "quadrupole_coupling_size_MHz": 1.86, "highest_NQR_line_MHz": 0.376}, "V1": {"Vzz_1e21_V_per_m2": 8.43, "asymmetry": 0.34, "Vzz_axis": "at 85° to its shortest bond (to O)", "isotope": "51V", "quadrupole_coupling_size_MHz": 10.6, "highest_NQR_line_MHz": 2.24}, "V2": {"Vzz_1e21_V_per_m2": -3.78, "asymmetry": 0.21, "Vzz_axis": "towards a neighbouring O", "isotope": "51V", "quadrupole_coupling_size_MHz": 4.76, "highest_NQR_line_MHz": 1.01}, "V3": {"Vzz_1e21_V_per_m2": 8.12, "asymmetry": 0.56, "Vzz_axis": "at 88° to its shortest bond (to O)", "isotope": "51V", "quadrupole_coupling_size_MHz": 10.2, "highest_NQR_line_MHz": 2.12}, "P1": {"Vzz_1e21_V_per_m2": -1.36, "asymmetry": 0.51}, "P2": {"Vzz_1e21_V_per_m2": 1.98, "asymmetry": 0.8}, "O1": {"Vzz_1e21_V_per_m2": 7.79, "asymmetry": 0.32, "isotope": "17O", "quadrupole_coupling_size_MHz": 4.82, "highest_NQR_line_MHz": 1.42}, "O2": {"Vzz_1e21_V_per_m2": 8.63, "asymmetry": 0.22, "isotope": "17O", "quadrupole_coupling_size_MHz": 5.34, "highest_NQR_line_MHz": 1.59}, "O3": {"Vzz_1e21_V_per_m2": 8.96, "asymmetry": 0.13, "isotope": "17O", "quadrupole_coupling_size_MHz": 5.55, "highest_NQR_line_MHz": 1.66}, "O4": {"Vzz_1e21_V_per_m2": 8.05, "asymmetry": 0.81, "isotope": "17O", "quadrupole_coupling_size_MHz": 4.98, "highest_NQR_line_MHz": 1.36}, "O5": {"Vzz_1e21_V_per_m2": 8.49, "asymmetry": 0.59, "isotope": "17O", "quadrupole_coupling_size_MHz": 5.25, "highest_NQR_line_MHz": 1.49}, "O6": {"Vzz_1e21_V_per_m2": 8.46, "asymmetry": 0.38, "isotope": "17O", "quadrupole_coupling_size_MHz": 5.24, "highest_NQR_line_MHz": 1.53}, "O7": {"Vzz_1e21_V_per_m2": 7.8, "asymmetry": 0.34, "isotope": "17O", "quadrupole_coupling_size_MHz": 4.83, "highest_NQR_line_MHz": 1.42}, "O8": {"Vzz_1e21_V_per_m2": 7.85, "asymmetry": 0.41, "isotope": "17O", "quadrupole_coupling_size_MHz": 4.86, "highest_NQR_line_MHz": 1.41}}}, "structure": {"cell": {"a": 16.74, "b": 4.966, "c": 17.178, "beta": 116.58}, "sites": [["Ca", "8f", 0.1544, 0.1565, 0.1497], ["V", "4c", 0.25, 0.25, 0], ["V", "4e", 0, 0.1909, 0.25], ["V", "8f", 0.0959, 0.2241, 0.4592], ["P", "8f", 0.0109, 0.2836, 0.6139], ["P", "8f", 0.2234, 0.2208, 0.3678], ["O", "8f", 0.0234, 0.4134, 0.1401], ["O", "8f", 0.0485, 0.1004, 0.6934], ["O", "8f", 0.0646, 0.2199, 0.5633], ["O", "8f", 0.0903, 0.2341, 0.946], ["O", "8f", 0.1269, 0.2364, 0.355], ["O", "8f", 0.2198, 0.0893, 0.5547], ["O", "8f", 0.2321, 0.3189, 0.2883], ["O", "8f", 0.2393, 0.4356, 0.1053]], "relaxed_in": "r²SCAN+U (U = 1 eV on V)", "starting_structure": "a calculated one from the Materials Project"}, "ground_state": {"method": "r²SCAN+U", "program": "dft", "energy_above_hull_meV_per_atom": 36, "magnetic_order": "ferrimagnetic"}, "notes_on_the_results": {"notes": ["By Löwdin's projections, V1's d orbitals hold 3.50 electrons, and dxy + dx²−y² − (dxz + dyz)/2 − dz² is +0.10, with z along the axis of Vzz; V2's d orbitals hold 3.50 electrons, and dxy + dx²−y² − (dxz + dyz)/2 − dz² is −0.05, with z along the axis of Vzz; V3's d orbitals hold 3.52 electrons, and dxy + dx²−y² − (dxz + dyz)/2 − dz² is +0.08, with z along the axis of Vzz. These counts move charge from anions to cations, so they compare only between sites with like neighbours, and to about 0.03 electron. A positive imbalance makes Vzz more positive, but uneven p orbitals, which aren't counted, often outweigh it.", "Where the asymmetry is near 1, Vzz's sign and axis say little.", "The remaining notes are on the crystal's structure and ground state.", "Its opposed V moments are equal, as in an antiferromagnet, and it counts as ferrimagnetic only because no symmetry relates their sites."]}, "run_times": {"this_property": ["r²SCAN+U single point with electric field gradients (52 atoms, 100 k-points, spin-polarised): 3.1 min on 16 vCPUs (Intel Xeon).", "r²SCAN+U single point (52 atoms, 100 k-points, spin-polarised): 4.2 min on 16 vCPUs (Intel Xeon).", "Together these used 2.0 vCPU-hours."]}}